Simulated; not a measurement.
{"formula": "Mn3AlC", "space_group": "Pm-3m", "property": "electric field gradients and quadrupole couplings", "method": {"name": "r²SCAN", "program": "dft", "known_error": "In our tests on 74 crystals, none a known magnet or with a U, 83 quadrupole couplings lay typically 10% from the measured ones, but small ones can be far off, and in four salts with nearly degenerate d orbitals Fe's Mössbauer splittings were mostly 1.6 to 3 times too large."}, "notes": ["The gradients are for atoms at rest. Vzz is the tensor's principal value of largest size. A coupling is the size of eQVzz/h, for the isotope's tabulated quadrupole moment Q (Stone, IAEA, INDC(NDS)-0833, 2021).", "The remaining notes are on the crystal's structure and ground state.", "A non-collinear magnetic order, of which none was calculated, may be lower.", "r²SCAN can give a metal moments that are too large, or that the real one lacks, and can choose the wrong order."], "caution": "Some of these results are doubtful; see the notes after them.", "structure": {"cell": {"a": 3.957}, "sites": [["Mn", "3c", 0, 0.5, 0.5], ["Al", "1a", 0, 0, 0], ["C", "1b", 0.5, 0.5, 0.5]], "relaxed_in": "r²SCAN", "starting_structure": "a calculated one from the Materials Project"}, "values": {"sites": {"Mn": {"Vzz_1e21_V_per_m2": -10.9, "asymmetry": 0.0, "Vzz_axis": "along ⟨100⟩ (towards a neighbouring C)", "isotope": "55Mn", "quadrupole_coupling_size_MHz": 87.1, "highest_NQR_line_MHz": 26.1}, "Al": {"Vzz_1e21_V_per_m2": 0.36, "asymmetry": 0.0, "isotope": "27Al", "quadrupole_coupling_size_MHz": 1.29, "highest_NQR_line_MHz": 0.388}, "C": {"Vzz_1e21_V_per_m2": -0.47, "asymmetry": 0.0}}}, "ground_state": {"method": "r²SCAN", "program": "dft", "energy_above_hull_meV_per_atom": 0, "magnetic_order": "antiferromagnetic"}, "notes_on_the_results": {"notes": ["By Löwdin's projections, Mn's d orbitals hold 5.71 electrons, and dxy + dx²−y² − (dxz + dyz)/2 − dz² is 0.00, with z along the axis of Vzz. These counts move charge from anions to cations, so they compare only between sites with like neighbours, and to about 0.03 electron. A positive imbalance makes Vzz more positive, but uneven p orbitals, which aren't counted, often outweigh it.", "At Al and C, a coarser mesh of k-points may change the gradient by up to a quarter, or by 0.04 × 10²¹ V/m² where it is small.", "The gradients are those of the magnetic state, whose order, uneven filling of the orbitals or slight distortion can give a site a gradient or an asymmetry that the structure's symmetry forbids. Where it makes a site's atoms differ, the largest is given. Vzz runs from −10.9 to −9.7 at Mn. An NQR line leaves out the hyperfine field of that order, which would split it.", "The remaining notes are on the crystal's structure and ground state.", "In its magnetic order, a distortion strains the crystal by up to 1.8% and shifts atoms by up to 0.03 Å, which is averaged out in the structure that is given."]}, "run_times": {"this_property": ["r²SCAN single point with electric field gradients, 2 runs (10 atoms, spin-polarised): 29 s (3,150 k-points) and 48 s (1,452 k-points) on 16 vCPUs (AMD EPYC).", "r²SCAN single point (10 atoms, 1,024 k-points, spin-polarised): 19 s on 16 vCPUs (AMD EPYC).", "Together these used 26 vCPU-minutes."]}}